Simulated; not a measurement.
{"formula": "BaGa4O7", "space_group": "Pmn2_1", "property": "Seebeck coefficient against doping and temperature", "of": {"carriers": "electrons"}, "method": {"name": "Boltzmann equation at a constant relaxation time, on HSE06's bands with spin–orbit coupling, as our own script fitted them to its levels and r²SCAN's", "program": "The DFT code and BoltzTraP2 26.3.1", "known_error": "In our only tests with gaps over 1 eV in r²SCAN, on three oxides and TiCoSb, whose gaps reach 2.2 eV, it fell short of all 14 measured coefficients, typically by a third. Our checks add no k-points between the lines that a note describes, so a value can occasionally be off by several times what they show, above all where many bands cross near an edge, as in a supercell."}, "notes": ["Each mass is that of one parabolic band with as many electrons and the same conductivity or Seebeck coefficient.", "The values without an axis are for grains of all orientations side by side.", "While one sign of carrier conducts, the coefficient depends on how the relaxation time changes with energy, and not on its length. The second set of values has scattering in proportion to the density of states, which in doped crystals missed measurements by more, nearly always falling short, and sometimes had the wrong sign.", "The highest power factor is sought among the dopings of 10¹⁷ to 10²¹ per cm³ that give the coefficient the carriers' own sign, and leave the Fermi level within 0.5 eV of the gap.", "Doping only moves the Fermi level in the static crystal's bands, which is crude at 10²¹ per cm³. Phonon drag and polarons are left out, and whether the crystal can be so doped or so heated isn't calculated.", "The remaining notes are on the crystal's structure and ground state.", "The gap in r²SCAN is typically 20 to 30% too narrow, by our tests."], "caution": "Some of these results are doubtful; see the notes after them.", "structure": {"cell": {"a": 13.109, "b": 5.237, "c": 4.985}, "sites": [["Ba", "2a", 0, 0.1772, 0], ["Ga", "4b", 0.1172, 0.6782, 0.4955], ["Ga", "4b", 0.249, 0.1871, 0.4841], ["O", "2a", 0, 0.8244, 0.3799], ["O", "4b", 0.1265, 0.7232, 0.8597], ["O", "4b", 0.1282, 0.3399, 0.4109], ["O", "4b", 0.2319, 0.8505, 0.3551]], "relaxed_in": "r²SCAN", "starting_structure": "a calculated one from the Alexandria database"}, "values": {"net_doping_per_cm3": [1e+18, 1e+19, 1e+20, 1e+21], "seebeck_coefficient_microvolt_per_K": {"300 K": [-362, -176, -51, null], "600 K": [-452, -258, -96, null], "900 K": [-506, -310, -134, null]}, "seebeck_coefficient_with_scattering_by_density_of_states_microvolt_per_K": {"300 K": [-317, -137, -31, null], "600 K": [-404, -213, -63, null], "900 K": [-456, -261, -93, null]}, "seebeck_coefficient_by_axis_microvolt_per_K": {"a": {"300 K": [-362, -176, -51, null], "600 K": [-452, -258, -97, null], "900 K": [-506, -310, -135, null]}, "b": {"300 K": [-362, -176, -51, null], "600 K": [-452, -258, -96, null], "900 K": [-506, -310, -134, null]}, "c": {"300 K": [-362, -176, -51, null], "600 K": [-452, -258, -96, null], "900 K": [-506, -310, -134, null]}}, "conductivity_over_relaxation_time_1e18_per_ohm_m_s": {"300 K": [0.077, 0.76, 7.2, null], "600 K": [0.075, 0.74, 7.1, null], "900 K": [0.073, 0.72, 6.9, null]}, "conductivity_over_relaxation_time_by_axis_1e18_per_ohm_m_s": {"a": {"300 K": [0.077, 0.76, 7.2, null], "600 K": [0.075, 0.74, 7.1, null], "900 K": [0.073, 0.72, 6.9, null]}, "b": {"300 K": [0.076, 0.75, 7.1, null], "600 K": [0.074, 0.73, 7.0, null], "900 K": [0.072, 0.71, 6.8, null]}, "c": {"300 K": [0.079, 0.78, 7.3, null], "600 K": [0.076, 0.76, 7.2, null], "900 K": [0.074, 0.74, 7.0, null]}}, "fermi_level_above_the_conduction_band_bottom_eV": {"300 K": [-0.04, 0.03, 0.21, null], "600 K": [-0.14, -0.01, 0.2, null], "900 K": [-0.26, -0.08, 0.18, null]}, "conductivity_mass_in_electron_masses": {"300 K": [0.37, 0.37, 0.39, null], "600 K": [0.38, 0.38, 0.4, null], "900 K": [0.39, 0.39, 0.41, null]}, "seebeck_mass_in_electron_masses": {"300 K": [0.36, 0.36, 0.37, null], "600 K": [0.36, 0.36, 0.37, null], "900 K": [0.37, 0.37, 0.37, null]}, "highest_power_factor_over_relaxation_time_1e10_W_per_m_K2_s": {"300 K": 2.5, "600 K": 6.9, "900 K": 12}, "doping_at_that_power_factor_per_cm3": {"300 K": 2e+19, "600 K": 5e+19, "900 K": 1e+20}, "seebeck_coefficient_at_that_power_factor_microvolt_per_K": {"300 K": -135, "600 K": -135, "900 K": -132}, "gap_of_these_bands_eV": 4.58}, "ground_state": {"method": "r²SCAN", "program": "dft", "energy_above_hull_meV_per_atom": 37, "magnetic_order": "none"}, "notes_on_the_results": {"notes": ["The bands are r²SCAN's, corrected by a fit to HSE06's own levels at 36 k-points. Near the edges the fit misses a point that is left out of it by about 2 meV, on average.", "The bands have a gap of 4.58 eV, against a gap of 3.49 eV in r²SCAN with spin–orbit coupling.", "The sums count the calculated bands' states within 1.2 eV of the band edges, with BoltzTraP2's limit on the Fermi function's argument (fd._FD_XMAX) set to 60. For the second set, our script finds the mean squared velocity at each energy in bins of 0.005 meV, on up to eight randomly shifted k-meshes.", "BoltzTraP2 interpolated the bands from 396 k-points that symmetry leaves distinct, and misses further points near the edges by about 1 meV. The crystal's lattice planes lie up to 13.1 Å apart, so each k-point near a band edge was put on a line of 16 across the zone, at right angles to those planes. As a check, the sums were repeated with lines of half as many, and with a Fourier series that is smoother from one line to the next, each time with other random shifts. That changes the given tables of Seebeck coefficients and conductivities by 2% or less, with a coefficient's size taken as at least 86 μV/K and at most 500.", "A null Seebeck coefficient at one doping is where the Fermi level would lie over 0.5 eV beyond the gap, which wasn't calculated.", "The remaining notes are on the crystal's structure and ground state.", "The crystal lies 37 meV per atom above another structure of this formula, one built by analogy with a form of BaFe₄O₇, in space group P6_3/m."]}, "run_times": {"this_property": ["r²SCAN+SOC single point with band energies, 4 runs (24 atoms, 32 k-points): from 28 s (bands at 6 k-points) to 72 s (bands at 55 k-points) on 16 vCPUs (AMD EPYC), summing to 3.2 min.", "Gaussian-process model of a hybrid's correction to the bands, 3 runs: 1 s each on 4 vCPUs (AMD EPYC), summing to 3 s.", "HSE06+SOC single point with band energies, 4 runs (24 atoms, 12 k-points, light settings): from 1.7 min (bands at 6 k-points) to 2.6 min (bands at 9 k-points) on 32 vCPUs (AMD EPYC), summing to 8.8 min.", "r²SCAN+SOC single point with band energies, 4 runs (24 atoms, 32 k-points, bands at 78 k-points): 3.3 to 5.7 min each on 16 vCPUs (Intel Xeon), summing to 18 min.", "BoltzTraP2, band interpolation and Boltzmann transport, 3 runs (24 atoms, 36 bands): from 47 s (214 irreducible k-points) to 74 s (396 irreducible k-points) on 4 vCPUs (AMD EPYC), summing to 3.0 min.", "Together these used 11 vCPU-hours."]}}